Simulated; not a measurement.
{"property": "hyperfine couplings of a paramagnetic defect, as ESR and ENDOR would see them", "host": "SiGe, ordered as zinc blende (the real alloy is random)", "formula": "SiGe", "defect": "an interstitial Zn", "symbol": "Zn_i", "charge": 1, "spin_S": "1/2", "method": "Every coupling is calculated by DFT, and not measured, in the plane-wave PAW program VASP 6.6.1 (a patched build), with the tensors as in Szász, Hornos, Marsman and Gali (Phys. Rev. B 88, 075202). Each is under its method's name: the screened hybrid HSE06; DD-PBE0, an unscreened hybrid with a share of 1/ε∞ = 0.081 of exact exchange (with ε∞ from HSE06 in our DFT code); the meta-GGA r²SCAN; or the GGA PBEsol. With less exact exchange a trapped carrier tends to spread further. The cell has 216 sites, on r²SCAN's lattice from our DFT code, with the Γ point alone, a cutoff of 400 eV and the PAW files Ge_GW, Si_GW and Zn_GW. The starting structure and the spin came from an earlier search over sites, shapes and spins, in r²SCAN and HSE06 in our DFT code. HSE06 relaxed it at that spin, aiming at forces under 0.05 eV/Å. Each method was then made self-consistent at that one structure and spin, from HSE06's orbitals. To show the one k-point's error, which is probably smaller in the hybrids, PBEsol was also run on a 2×2×2 Monkhorst–Pack mesh. It leaves out the frozen core's polarisation at Ge, Si and Zn. No quadrupole coupling is given for Ge, as the field gradient there depends too much on the PAW file or on spin–orbit coupling. The calculation is scalar-relativistic, with no spin–orbit coupling, and so has no g shift and no orbital term. It has no vibrations either. Nuclear spins, moments and abundances are from EasySpin's table, after Stone (IAEA INDC(NDS)-0658 and 0650). For Zn the quadrupole moment is from Stone's later table (INDC(NDS)-0833).", "lab_check": "For nuclei other than transition-metal guests' own, the method passed its check against 73 measured couplings of 45 centres: HSE06's median error in a coupling's size was 7%, with 65 within 30%. DD-PBE0's was 7%, r²SCAN's 10% and PBEsol's 19%. HSE06's median error in 16 measured quadrupole couplings' sizes was 8%, and 58 of 71 centres had the point group of their source's model. Signs weren't checked, and many of the measured values were read from abstracts or from others' tables. Another 8 measured centres have no finished calculation.", "known_error": "In tests in HSE06 on a few centres, the largest coupling of the atom with the most spin changed by up to 7% in a cell twice as large (5 centres, in SiC, AlN, Si₃N₄ and HfO₂), by up to 3% with a higher cutoff and finer grids (9 centres), and by under 1% when relaxed further (10). In the first two of those tests, weaker couplings changed by up to 11% and 6%. All of those were at the Γ point. For five more centres in smaller cells of InGaZnO₄, In₂O₃ and ZnO, three of them at a mean-value point, the higher cutoff and finer grids changed none by over 4%. In narrower gaps the spin reaches further, and the errors are larger: for Se⁺ in Si, in PBEsol, 512 sites on a mesh changed the nearest Si's coupling by about 20%, and a weaker one by over a factor of two. Each PAW file was tested on a few small radicals or free ions, against all-electron X2C in PySCF in the same functional, with the coupling's operator by our own code. Each isotope below has VASP's error in a for the worst test with s-like spin, and for the worst with pure p or d spin, whose a comes from polarisation alone, where there was such a test. Those errors are percentages of the all-electron HSE06 value, and a positive one lies on the side away from zero. With p or d spin, much of r²SCAN's and PBEsol's difference from HSE06 in a is this error in the core's treatment, so b and the atoms' spins compare the functionals more fairly. The field gradients weren't tested in that way. Quadrupole couplings of B, Zn, Ga, Ge and In may be somewhat off. Searching 47 defects again, with three times the random moves, found a state that was over 0.1 eV lower at 5 of their 154 stable charges (3%), all in oxides.", "definitions": "Couplings are for H = S·A·I, with the state's whole spin S, and include the sign of the isotope's magnetic moment. The isotropic part a is the contact term. The axial part b is half of the dipolar principal value of largest size, so an axial tensor has a + 2b along its axis and a − b across it. At g = 2, 28.0 MHz splits a line by 1 mT. Vzz is the electric field gradient's principal value of largest size, and η is |Vxx − Vyy|/|Vzz|. In the methods other than HSE06, b and Vzz are from the principal values whose axes lie nearest to HSE06's. An atom's spin is the net spin, in electrons, of all the space that is nearer to it than to any other atom, so a vacancy's is shared among its neighbours. The parts by angular momentum are those within its PAW sphere, which misses much of a diffuse orbital and can take in some of a neighbour's. Places are in Å from the defect's middle. They and the axes are in the Cartesian frame of the primitive cell below. A small v is a vacancy.", "notes": ["In PBEsol most of the spin has spread or moved to other atoms than HSE06's, as when the level falls in a band, so the values there aren't of the same state.", "In PBEsol a level is partly filled, or a filled one lies above an empty one, so there the state isn't a gapped ground state at this spin."], "structure_in_HSE06": {"in_words": "One Zn lies between the sites, with 4 Si at 2.50 Å and 6 Ge at 2.83 Å.", "atoms_as_element_x_y_z_spin": ["Zn 0.00 0.00 0.00 0.22", "Si 1.44 -1.44 1.44 0.02", "Si -1.44 1.44 1.44 0.02", "Si -1.44 -1.44 -1.44 0.02", "Si 1.44 1.44 -1.44 0.02", "Ge 0.00 0.00 2.83 0.01", "Ge 0.00 -2.83 0.00 0.01", "Ge -2.83 0.00 0.00 0.01", "Ge 2.83 0.00 0.00 0.01", "Ge 0.00 2.83 0.00 0.01", "Ge 0.00 0.00 -2.83 0.01"]}, "spin_on_all_atoms_by_element": {"HSE06": {"Ge": 0.34, "Si": 0.44, "Zn": 0.22}, "DD-PBE0": {"Ge": 0.34, "Si": 0.46, "Zn": 0.2}, "r²SCAN": {"Ge": 0.32, "Si": 0.47, "Zn": 0.21}, "PBEsol": {"Ge": 0.51, "Si": 0.5, "Zn": 0.0}, "PBEsol on the mesh": {"Ge": 0.38, "Si": 0.44, "Zn": 0.19}}, "isotopes": {"⁶⁷Zn": {"I": "5/2", "γ/2π_MHz/T": 2.669, "Q_barn": 0.122, "natural_abundance_percent": 4.1, "tests_on_radicals": {"with s-like spin": {"all_electron_a_in_HSE06_MHz": 577, "VASP's_error_percent": {"HSE06": -2, "r²SCAN": -1, "PBEsol": 0}}, "VASP's_error_in_b_in_HSE06_percent": 3}}, "²⁹Si": {"I": "1/2", "γ/2π_MHz/T": -8.465, "natural_abundance_percent": 4.6832, "tests_on_radicals": {"with s-like spin": {"all_electron_a_in_HSE06_MHz": -416, "VASP's_error_percent": {"HSE06": 1, "r²SCAN": -5, "PBEsol": 2}}, "with pure p spin": {"all_electron_a_in_HSE06_MHz": -145, "VASP's_error_percent": {"HSE06": 3, "r²SCAN": -15, "PBEsol": 8}}, "VASP's_error_in_b_in_HSE06_percent": -1}}, "⁷³Ge": {"I": "9/2", "γ/2π_MHz/T": -1.49, "Q_barn": -0.19, "natural_abundance_percent": 7.73, "tests_on_radicals": {"with s-like spin": {"all_electron_a_in_HSE06_MHz": -209, "VASP's_error_percent": {"HSE06": 1, "r²SCAN": -2, "PBEsol": 1}}, "with pure p spin": {"all_electron_a_in_HSE06_MHz": -60.2, "VASP's_error_percent": {"HSE06": -3, "r²SCAN": -14, "PBEsol": 0}}, "VASP's_error_in_b_in_HSE06_percent": 1}}}, "about_the_shells": "No symmetry was imposed on the runs. The approximate point group has those of the crystal's operations that keep the nearby atoms within 0.07 Å (0.2 Å in a flexible network, if its bonds match), and the main spins and their couplings within 15%, in HSE06 or on a mesh if one was run. Spins and tensors are averaged over it, since the supercell and its k-point often have less symmetry than the defect. Where they split like nuclei by more than that, the group found is too low. A shell is the nuclei of one element that lie about as far from the defect's middle and whose principal values match within about 5% of the largest, by symmetry or by chance. Its values are their mean, and its place, neighbours and axis are those of one of them. Only the defect's own atoms, those with the most spin and the most strongly coupled are given, and none that lies nearly as close to the defect's image in the next cell. The values are for one frozen structure, whose spin can be gathered on fewer atoms than ESR finds. A real centre that hops or tunnels between like distortions shows their average, and one on another of the host's sites may differ.", "approximate_point_group": "Td", "shells": [{"nucleus": "⁶⁷Zn", "count": 1, "role": "the defect's own and the one with the most spin in HSE06", "place_Å": "0.00 0.00 0.00", "neighbours": "4 Si at 2.50 Å and 6 Ge at 2.83 Å", "spin_on_each_atom": {"HSE06": 0.221, "DD-PBE0": 0.2, "r²SCAN": 0.209, "PBEsol": 0.001, "PBEsol on the mesh": 0.187}, "spin_in_its_sphere_in_HSE06": {"s": 0.174, "p": 0.009, "d": -0.004}, "isotropic_a_MHz": {"HSE06": 798, "DD-PBE0": 739, "r²SCAN": 774, "PBEsol": 1.06, "PBEsol on the mesh": 705}, "axial_b_MHz": {"HSE06": 0.0, "DD-PBE0": 0.0, "r²SCAN": 0.0, "PBEsol": 0.0, "PBEsol on the mesh": 0.0}, "principal_values_in_HSE06_MHz": [798, 798, 798], "quadrupole_coupling_eQVzz/h_MHz": {"HSE06": 0.0, "DD-PBE0": 0.0, "r²SCAN": 0.0, "PBEsol": 0.0, "PBEsol on the mesh": 0.0}}, {"nucleus": "²⁹Si", "count": 4, "place_Å": "1.44 -1.44 1.44", "from_the_nearest_atom_with_the_most_spin_Å": 2.5, "neighbours": "4 Ge at 2.41 to 2.47 Å and 1 Zn at 2.50 Å", "spin_on_each_atom": {"HSE06": 0.023, "DD-PBE0": 0.024, "r²SCAN": 0.024, "PBEsol": 0.004, "PBEsol on the mesh": 0.026}, "spin_in_its_sphere_in_HSE06": {"s": 0.006, "p": -0.003, "d": 0.006}, "isotropic_a_MHz": {"HSE06": -56.0, "DD-PBE0": -54.6, "r²SCAN": -53.5, "PBEsol": 0.05, "PBEsol on the mesh": -47.4}, "axial_b_MHz": {"HSE06": 1.08, "DD-PBE0": 0.67, "r²SCAN": 1.18, "PBEsol": -0.07, "PBEsol on the mesh": 0.21}, "principal_values_in_HSE06_MHz": [-57.1, -57.1, -53.8], "axis_of_b_in_HSE06": "-0.58 0.58 -0.58"}, {"nucleus": "⁷³Ge", "count": 4, "place_Å": "-2.83 2.83 2.83", "from_the_nearest_atom_with_the_most_spin_Å": 4.9, "neighbours": "4 Si at 2.40 to 2.41 Å", "spin_on_each_atom": {"HSE06": 0.04, "DD-PBE0": 0.038, "r²SCAN": 0.039, "PBEsol": 0.005, "PBEsol on the mesh": 0.036}, "spin_in_its_sphere_in_HSE06": {"s": 0.008, "p": 0.02}, "isotropic_a_MHz": {"HSE06": -29.3, "DD-PBE0": -27.1, "r²SCAN": -28.0, "PBEsol": 0.13, "PBEsol on the mesh": -25.2}, "axial_b_MHz": {"HSE06": -2.03, "DD-PBE0": -1.91, "r²SCAN": -2.0, "PBEsol": 0.0, "PBEsol on the mesh": -1.88}, "principal_values_in_HSE06_MHz": [-33.3, -27.2, -27.2], "axis_of_b_in_HSE06": "0.58 -0.58 -0.58"}, {"nucleus": "⁷³Ge", "count": 6, "place_Å": "0.00 -2.83 0.00", "from_the_nearest_atom_with_the_most_spin_Å": 2.83, "neighbours": "4 Si at 2.40 to 2.47 Å and 1 Zn at 2.83 Å", "spin_on_each_atom": {"HSE06": 0.014, "DD-PBE0": 0.014, "r²SCAN": 0.012, "PBEsol": 0.004, "PBEsol on the mesh": 0.017}, "spin_in_its_sphere_in_HSE06": {"s": 0.003, "p": 0.001, "d": 0.003}, "isotropic_a_MHz": {"HSE06": -13.1, "DD-PBE0": -12.6, "r²SCAN": -12.8, "PBEsol": 0.13, "PBEsol on the mesh": -11.3}, "axial_b_MHz": {"HSE06": -0.32, "DD-PBE0": -0.38, "r²SCAN": -0.27, "PBEsol": 0.01, "PBEsol on the mesh": -0.53}, "principal_values_in_HSE06_MHz": [-13.8, -13.0, -12.6], "axis_of_b_in_HSE06": "0.00 1.00 0.00"}, {"nucleus": "²⁹Si", "count": 12, "place_Å": "-1.40 -4.18 1.40", "from_the_nearest_atom_with_the_most_spin_Å": 4.63, "neighbours": "4 Ge at 2.40 Å", "spin_on_each_atom": {"HSE06": 0.012, "DD-PBE0": 0.012, "r²SCAN": 0.013, "PBEsol": 0.004, "PBEsol on the mesh": 0.012}, "spin_in_its_sphere_in_HSE06": {"s": 0.001, "p": 0.003}, "isotropic_a_MHz": {"HSE06": -4.77, "DD-PBE0": -4.02, "r²SCAN": -5.58, "PBEsol": 0.09, "PBEsol on the mesh": -4.39}, "axial_b_MHz": {"HSE06": -1.18, "DD-PBE0": -1.17, "r²SCAN": -1.29, "PBEsol": 0.03, "PBEsol on the mesh": -1.1}, "principal_values_in_HSE06_MHz": [-7.14, -3.66, -3.52], "axis_of_b_in_HSE06": "0.69 0.22 -0.69"}, {"nucleus": "²⁹Si", "count": 4, "place_Å": "-4.17 4.17 -4.17", "from_the_nearest_atom_with_the_most_spin_Å": 7.22, "neighbours": "4 Ge at 2.40 Å", "spin_on_each_atom": {"HSE06": 0.001, "DD-PBE0": 0.001, "r²SCAN": 0.001, "PBEsol": 0.004, "PBEsol on the mesh": 0.0}, "spin_in_its_sphere_in_HSE06": {"s": 0.001}, "isotropic_a_MHz": {"HSE06": -4.85, "DD-PBE0": -5.5, "r²SCAN": -4.98, "PBEsol": 0.12, "PBEsol on the mesh": -0.64}, "axial_b_MHz": {"HSE06": 0.0, "DD-PBE0": 0.0, "r²SCAN": 0.0, "PBEsol": 0.03, "PBEsol on the mesh": -0.01}, "principal_values_in_HSE06_MHz": [-4.85, -4.85, -4.84]}, {"nucleus": "²⁹Si", "count": 12, "place_Å": "-1.39 -6.94 -6.94", "from_the_nearest_atom_with_the_most_spin_Å": 9.91, "neighbours": "4 Ge at 2.40 Å", "spin_on_each_atom": {"HSE06": 0.005, "DD-PBE0": 0.006, "r²SCAN": 0.006, "PBEsol": 0.005, "PBEsol on the mesh": 0.004}, "spin_in_its_sphere_in_HSE06": {"p": 0.001}, "isotropic_a_MHz": {"HSE06": -3.37, "DD-PBE0": -3.38, "r²SCAN": -3.87, "PBEsol": 0.09, "PBEsol on the mesh": -3.9}, "axial_b_MHz": {"HSE06": -0.38, "DD-PBE0": -0.4, "r²SCAN": -0.43, "PBEsol": 0.01, "PBEsol on the mesh": -0.19}, "principal_values_in_HSE06_MHz": [-4.13, -3.06, -2.94], "axis_of_b_in_HSE06": "0.95 -0.22 -0.22"}, {"nucleus": "⁷³Ge", "count": 4, "place_Å": "-2.78 -2.78 2.78", "from_the_nearest_atom_with_the_most_spin_Å": 4.81, "neighbours": "4 Si at 2.40 Å", "spin_on_each_atom": {"HSE06": 0.0, "DD-PBE0": 0.001, "r²SCAN": 0.0, "PBEsol": 0.004, "PBEsol on the mesh": 0.001}, "spin_in_its_sphere_in_HSE06": {"s": 0.001, "p": -0.001}, "isotropic_a_MHz": {"HSE06": -3.51, "DD-PBE0": -3.79, "r²SCAN": -3.8, "PBEsol": 0.2, "PBEsol on the mesh": -5.65}, "axial_b_MHz": {"HSE06": -0.07, "DD-PBE0": -0.06, "r²SCAN": -0.09, "PBEsol": 0.0, "PBEsol on the mesh": -0.04}, "principal_values_in_HSE06_MHz": [-3.65, -3.44, -3.44], "axis_of_b_in_HSE06": "0.58 0.58 -0.58"}], "agreement_between_methods": {"about": "Each is against HSE06. The overlap is 1 − Σ|s − s′|/Σ(|s| + |s′|) over all atoms, and is 1 where their spins are the same. The counts and the mean are over the shells above that have a principal value of 5 MHz or more in HSE06, and the mean is of the changes' sizes, in the principal value whose axis lies nearest to that of HSE06's largest.", "DD-PBE0": {"overlap_of_the_atoms'_spins": 0.97, "shells_with_the_same_sign_of_a": "5 of 5", "same_strongest_shell": true, "mean_change_in_the_largest_principal_value_percent": 6}, "r²SCAN": {"overlap_of_the_atoms'_spins": 0.97, "shells_with_the_same_sign_of_a": "5 of 5", "same_strongest_shell": true, "mean_change_in_the_largest_principal_value_percent": 6}, "PBEsol": {"overlap_of_the_atoms'_spins": 0.39, "shells_with_the_same_sign_of_a": "1 of 5", "same_strongest_shell": true, "mean_change_in_the_largest_principal_value_percent": 101}}, "host_crystal": {"space_group": "F-43m", "primitive_cell_Å": ["2.7734 -2.7734 0.0000", "-2.7734 0.0000 -2.7734", "2.7734 2.7734 0.0000"], "supercell_matrix": [[3, 6, 3], [3, 0, 3], [3, 0, -3]], "nearest_image_Å": 16.6}, "run_times": ["a rough start in PBEsol or PBEsol+U, an HSE06 relaxation, and the couplings in HSE06 and then in the three other methods, and in PBEsol on a mesh, in VASP (217 atoms): 8,311 s on 32 vCPUs (AMD EPYC)."]}